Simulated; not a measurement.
{"formula": "Cs3MnO3", "space_group": "P-1", "property": "magnetic ground state among collinear orders", "method": {"name": "r²SCAN+U (U = 1.7 eV on Mn)", "program": "dft", "known_error": "On oxides and halides with a U in our tests, it told rightly whether a magnet has a net moment or is an antiferromagnet in 158 of 184, missed measured ordered moments by 0.3 μB on average, and gave an order to 10 of 11 that really have none. Its competing phases and elements may have used one too. Put on one zero, their energies agreed within 0.13 meV per atom in nine of ten, but about one magnetic run in fifty ended in another state."}, "notes": ["The moments are spins alone, and a site's is that within a sphere whose radius is about 0.4 of its atom's shortest bond.", "In our tests on oxides, the gap in r²SCAN with a U missed measured ones by 0.5 eV on average, and was about as often too wide as too narrow."], "caution": "Some of these results are doubtful; see the notes after them.", "structure": {"cell": {"a": 6.985, "b": 7.404, "c": 7.367, "alpha": 78.3, "beta": 63.3, "gamma": 89.5}, "sites": [["Cs", "2i", 0.0098, 0.1581, 0.1455], ["Cs", "2i", 0.432, 0.9542, 0.2912], ["Cs", "2i", 0.4607, 0.5345, 0.7484], ["Mn", "2i", 0.006, 0.6476, 0.3392], ["O", "2i", 0.141, 0.5998, 0.5243], ["O", "2i", 0.2219, 0.2292, 0.6764], ["O", "2i", 0.2382, 0.7759, 0.0948]], "relaxed_in": "r²SCAN+U (U = 1.7 eV on Mn)", "starting_structure": "a calculated one from the Open Quantum Materials Database"}, "values": {"magnetic_order": "antiferromagnetic", "kind_of_order_is_decided_in_this_method": true, "net_moment_μB_per_formula_unit": 0.0, "site_moments_μB": {"Mn": [3.14, -3.14]}, "list_of_orders": [{"order": "the ground state's order (spins opposed in all of the Mn–Mn pairs at 2.89 Å, all at 5.86 Å, all at 6.12 Å and all at 6.60 Å)", "energy_meV_per_magnetic_atom": -23}, {"order": "spins opposed in all of the Mn–Mn pairs at 2.89 Å, none at 5.86 Å, none at 6.12 Å and all at 6.60 Å", "energy_meV_per_magnetic_atom": -23}, {"order": "spins opposed in all of the Mn–Mn pairs at 2.89 Å, all at 5.86 Å, none at 6.12 Å and none at 6.60 Å", "energy_meV_per_magnetic_atom": -23}, {"order": "spins opposed in all of the Mn–Mn pairs at 2.89 Å, none at 5.86 Å, all at 6.12 Å and none at 6.60 Å", "energy_meV_per_magnetic_atom": -23}, {"order": "parallel spins", "energy_meV_per_magnetic_atom": 0}]}, "ground_state": {"method": "r²SCAN+U", "program": "dft", "energy_above_hull_meV_per_atom": 0}, "notes_on_the_results": {"notes": ["By their coarse meshes of k-points, the list's energies can be several meV off.", "Spins are opposed in all of the Mn–Mn pairs at 2.85 Å. The spins form alternating (010) layers, 2.1 to 5.1 Å apart.", "This is the lowest state found from 16 collinear starts. The list's distances and energies, per Mn, are from rougher runs with fewer k-points, on the structure relaxed from parallel spins. With the two compared states relaxed and with the full k-points, this state lies 27 meV per Mn below parallel spins. The list leaves out further states, from −23 up.", "The electrons with a U may settle in several states, and this is the lowest that a search found in this cell."]}}